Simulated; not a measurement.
{"formula": "Tl3Ce2USe6", "space_group": "C2/m", "property": "refractive index and optical absorption", "method": {"name": "r²SCAN+rVV10 by independent particles, moved to HSE06's gap, without excitons, local fields, phonons or spin–orbit coupling", "program": "dft", "known_error": "We have no test on magnets, and in our tests on 54 other crystals with direct gaps over 1.2 eV, it missed the refractive index measured below the gap by 3% on average."}, "notes": ["Spin–orbit coupling, which is left out, splits a partly filled f shell, and may change the gap and this spectrum markedly.", "The onsets share the error of HSE06's gap. We have no test on such magnets, and in our tests on four magnetic dioxides of actinides HSE06 missed the measured gap by 0.3 eV on average.", "The remaining notes are on the crystal's structure and ground state.", "r²SCAN leaves the 4f electron of trivalent Ce at the Fermi level, which can make an insulator a metal. A partly filled 4f shell has several states in r²SCAN, and a calculation can end in one that is up to 0.1 eV per atom above the lowest.", "A partly filled 5f shell has several states in r²SCAN, and a calculation can end in one that is up to 0.1 eV per atom above the lowest, with another gap and another ranking of the magnetic orders.", "The ground state's moments on uranium are the spins alone, without the orbital moments that spin–orbit coupling brings. The real moments on uranium, and their order, may be quite different, or they may vanish.", "r²SCAN puts the filled 5f levels of uranium too high and the empty ones too low, so the real gap may be much wider than r²SCAN's.", "With spin–orbit coupling a gap in r²SCAN+rVV10 is usually too narrow, so it needn't be nearer the real one than the gap without.", "r²SCAN+rVV10 can choose the wrong magnetic order, or give one to a crystal that really has none."], "caution": "Some of these results are doubtful; see the notes after them.", "values": {"refractive_index_at_long_wavelengths": 2.77, "electronic_permittivity": 7.65, "refractive_index_at_589_nm": 2.72, "refractive_index_at_589_nm_by_polarisation": {"along b": 2.6, "along a": 2.6, "perpendicular to the ab plane": 2.97}, "birefringence_at_long_wavelengths": 0.167, "birefringence_at_589_nm": 0.373, "abbe_number": null, "onset_of_direct_absorption_at_1_per_μm_eV": 1.54, "onset_above_band_gap_eV": 0.0, "onset_of_direct_absorption_at_10_per_μm_eV": 1.58, "direct_absorption_at_589_nm_per_μm": 5.2, "efficiency_of_an_ideal_solar_cell_0.5_μm_thick_by_direct_absorption_percent": 31.4}, "structure": {"cell": {"a": 7.455, "b": 12.909, "c": 8.052, "beta": 107.97}, "sites": [["Tl", "2a", 0, 0, 0], ["Tl", "4g", 0, 0.3326, 0], ["Ce", "4h", 0, 0.1666, 0.5], ["U", "2d", 0, 0.5, 0.5], ["Se", "4i", 0.242, 0, 0.7136], ["Se", "8j", 0.2353, 0.3354, 0.7121]], "relaxed_in": "r²SCAN+rVV10", "starting_structure": "a calculated one from the Alexandria database"}, "ground_state": {"method": "r²SCAN+rVV10", "program": "dft", "energy_above_hull_meV_per_atom": 4, "magnetic_order": "antiferromagnetic", "kind_of_order_is_decided_in_this_method": false}, "notes_on_the_results": {"notes": ["Every transition is moved up by 0.79 eV, which makes the least direct gap 1.54 eV, as in HSE06. That is also its band gap.", "The transition across r²SCAN+rVV10's least direct gap is weak: its Kane energy 2|p|²/m is 0.03 eV, as a mean over polarisations. That is summed over the 2 transitions within about 0.03 eV of the lowest. The first transition at that point whose mean Kane energy is 1 eV or more lies 2.61 eV higher. But absorption is strong just above that gap, so the transition across the least direct gap doesn't describe the edge.", "Some polarisation reaches 1 per μm at 1.54 eV, and at 1.73 eV all of them do, a spread of 0.19 eV. The first polarisation lies along a and the last perpendicular to the ab plane, 90° apart.", "Up to 9 eV, the mean ε₂, smoothed by 0.1 eV, has peaks of 4.9 at 1.7 eV and 14 at 5.6 eV.", "Light of 589 nm lies above the direct gap, so the index there is the real part of a complex one, which we haven't tested and which can change fast with the wavelength. The mean index rises by 0.2953 from 656 to 486 nm, for an Abbe number of 5.9, which doesn't count, since the crystal absorbs at or near those wavelengths.", "Sunlight (AM1.5G) offers 27.6 mA/cm² above the band gap of 1.54 eV, of which a film 500 nm thick on a mirror, with no reflection at its front, absorbs 27.4. With only the radiative loss of a perfect absorber with that gap, a film's efficiency would be 31.4%. That is as uncertain as the absorption near the edge.", "The shift exceeds the gap that it corrects, so the strength of the absorption near the edge is uncertain. Where that absorption is strong, the index is uncertain too, even at long wavelengths. In a magnet one shift for all transitions is crude, and those within an ion's own shell, which colour many such crystals, are missing. With Tl and uranium, spin–orbit coupling could lower the edge by anything from almost nothing to about 1.2 eV, and no value from this spectrum is corrected for that. If p, d or f levels of Tl and uranium form a band edge, spin–orbit coupling mixes them, which can brighten a weak or forbidden transition, though not one that parity forbids, and can shrink the spread between polarisations. r²SCAN+rVV10 misplaces the f levels of Ce and uranium, so the transitions from or to them are unreliable.", "The remaining notes are on the crystal's structure and ground state.", "The magnetic order is undecided, since the states that were compared may fill their orbitals differently.", "The ground state's band edges weren't searched for again with spin–orbit coupling, so its gap with that may be too wide."]}, "run_times": {"this_property": ["HSE06 single point with band energies, 2 runs (24 atoms, 12 k-points, bands at 5 k-points, spin-polarised): 21 to 69 min each on 32 vCPUs (Intel Xeon).", "PBEsol+U single point, 2 runs (24 atoms, 4 k-points, spin-polarised): 72 s to 17 min each on 4 vCPUs (Intel Xeon).", "PBEsol+U search for the lowest filling of the orbitals (24 atoms, 4 k-points, spin-polarised, light settings): 15 min on 4 vCPUs (Intel Xeon).", "r²SCAN+rVV10 single point with independent-particle optics, with its SCF unconverged, 3 runs (24 atoms, 54 k-points, spin-polarised): from 5.5 min (1 k-point for the optics, 110 empty bands) to 8.2 min (200 empty bands) on 16 vCPUs, summing to 21 min.", "r²SCAN+rVV10 single point with independent-particle optics (24 atoms, 54 k-points, 200 empty bands, k·p interpolation between the k-points, spin-polarised): 43 min on 32 vCPUs (Intel Xeon).", "r²SCAN+rVV10 single point with independent-particle optics (24 atoms, 54 k-points, 1 k-point for the optics, 110 empty bands, spin-polarised): 25 min on 16 vCPUs (Intel Xeon).", "Together these used 86 vCPU-hours."]}}